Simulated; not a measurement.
{"formula": "HfZrCr4", "space_group": "F222", "property": "electric field gradients and quadrupole couplings", "method": {"name": "r²SCAN", "program": "dft", "known_error": "In our tests on 74 crystals, none a known magnet or with a U, 83 quadrupole couplings lay typically 10% from the measured ones, but small ones can be far off, and in four salts with nearly degenerate d orbitals Fe's Mössbauer splittings were mostly 1.6 to 3 times too large."}, "notes": ["The gradients are for atoms at rest. Vzz is the tensor's principal value of largest size. A coupling is the size of eQVzz/h, for the isotope's tabulated quadrupole moment Q (Stone, IAEA, INDC(NDS)-0833, 2021).", "Spin–orbit coupling is left out, which can move the gradients at and beside Hf. In our tests it moved some heavy elements' by next to nothing, and Bi's in Bi₂Se₃ by over half.", "The gradients are those of the magnetic state, whose order, uneven filling of the orbitals or slight distortion can give a site a gradient or an asymmetry that the structure's symmetry forbids. Where it makes a site's atoms differ, the largest is given. An NQR line leaves out the hyperfine field of that order, which would split it.", "The remaining notes are on the crystal's structure and ground state.", "r²SCAN puts the magnetic metals Cr, Fe and Co too low in energy beside many of their compounds, so one that has been made can seem unstable, most of all where that element is among its competing phases.", "r²SCAN can give a metal moments that are too large, or that the real one lacks, and can choose the wrong order."], "caution": "Some of these results are doubtful; see the notes after them.", "values": {"sites": {"Hf": {"Vzz_1e21_V_per_m2": 4.46, "asymmetry": 0.74, "isotope": "177Hf", "quadrupole_coupling_size_MHz": 364, "highest_NQR_line_MHz": 73.4}, "Zr": {"Vzz_1e21_V_per_m2": 2.83, "asymmetry": 0.34, "isotope": "91Zr", "quadrupole_coupling_size_MHz": 12.1, "highest_NQR_line_MHz": 3.54}, "Cr": {"Vzz_1e21_V_per_m2": -1.67, "asymmetry": 0.79, "Vzz_axis": "at 70° to its shortest bond (to Cr)", "isotope": "53Cr", "quadrupole_coupling_size_MHz": 6.06, "highest_NQR_line_MHz": 3.33}}}, "structure": {"cell": {"a": 7.17, "b": 7.187, "c": 7.531}, "sites": [["Hf", "4a", 0, 0, 0], ["Zr", "4c", 0.25, 0.25, 0.25], ["Cr", "16k", 0.1218, 0.1286, 0.625]], "relaxed_in": "r²SCAN", "starting_structure": "a calculated one from the Open Quantum Materials Database"}, "ground_state": {"method": "r²SCAN", "program": "dft", "energy_above_hull_meV_per_atom": 112, "magnetic_order": "antiferromagnetic"}, "notes_on_the_results": {"notes": ["By Löwdin's projections, Cr's d orbitals hold 5.10 electrons, and dxy + dx²−y² − (dxz + dyz)/2 − dz² is −0.01, with z along the axis of Vzz. These counts move charge from anions to cations, so they compare only between sites with like neighbours, and to about 0.03 electron. A positive imbalance makes Vzz more positive, but uneven p orbitals, which aren't counted, often outweigh it.", "At Hf and Zr, a coarser mesh of k-points may change the gradient by up to a quarter, or by 0.04 × 10²¹ V/m² where it is small.", "The remaining notes are on the crystal's structure and ground state.", "The crystal's structure is within 0.1 Å of space group I-4m2.", "The crystal's relaxation began in space group F-43m with 6 atoms in the primitive cell, and didn't keep that symmetry."]}, "run_times": {"this_property": ["r²SCAN single point with electric field gradients, 2 runs (12 atoms, spin-polarised): 50 s (500 k-points) and 60 s (980 k-points) on 16 vCPUs (AMD EPYC).", "r²SCAN single point (12 atoms, 500 k-points, spin-polarised): 72 s on 16 vCPUs (AMD EPYC).", "Together these used 49 vCPU-minutes."]}}